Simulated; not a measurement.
{"formula": "Cu2CdSiSe4", "space_group": "Pmn2_1", "property": "point defect", "of": {"defect": "In on Cd's site"}, "method": {"name": "HSE06 supercell at one k-point, with the atoms held where r²SCAN left them after a search in PBEsol, and corrected for its size", "program": "VASP 6.6.1, with our DFT code for the band gap and the permittivities, and pydefect 0.10.1 for the correction", "known_error": "Twenty donors' levels were 0.13 eV from measured ones on average, but the eight deeper than 0.1 eV were 0.3 off and the worst 1.2."}, "notes": ["Charges from +1 to −1 were calculated, in a supercell of 48 atoms whose images lie 9.5 Å apart. There, at one mean-value k-point, away from Γ, VASP relaxed nine defect structures with PBEsol, and then, with r²SCAN, the best at each charge that the defect held. A relaxation stops, often at its first step in the second functional, once it is predicted to gain under 4 meV more in the first or 8 meV in the second, and that gain is counted. One that runs out of steps may have up to 50 meV left. The size correction (after Kumagai and Oba) uses a static permittivity of 10.0 to 11.0 by axis.", "Only the nearest neighbours are listed, so longer bonds may be left out.", "The remaining notes are on the crystal's structure and ground state.", "r²SCAN puts Cu's and Ag's filled d levels too high, so such a compound's gap is typically 0.6 to 1.1 eV too narrow, and can close."], "caution": "Some of these results are doubtful; see the notes after them.", "values": {"host_band_gap_eV": 1.57, "stable_charges": [1, 0, -1], "transition_levels": [{"charges": "+1/0", "above_valence_band_eV": 1.39, "below_conduction_band_eV": 0.18}, {"charges": "0/-1", "above_valence_band_eV": 1.44, "below_conduction_band_eV": 0.13}]}, "structure": {"cell": {"a": 8.016, "b": 6.809, "c": 6.569}, "sites": [["Cu", "4b", 0.2521, 0.1755, 0], ["Cd", "2a", 0, 0.6514, 0.0052], ["Si", "2a", 0, 0.3218, 0.5073], ["Se", "2a", 0, 0.2924, 0.1576], ["Se", "2a", 0, 0.6474, 0.6003], ["Se", "4b", 0.2277, 0.1572, 0.635]], "relaxed_in": "r²SCAN", "starting_structure": "a calculated one from the Materials Project"}, "ground_state": {"method": "r²SCAN", "program": "our DFT code", "energy_above_hull_meV_per_atom": 0, "magnetic_order": "none"}, "notes_on_the_results": {"notes": ["VASP then ran HSE06 on three of the defect's structures and on the perfect cell, with the atoms held. Those are the states that were stable in r²SCAN or might become so, and the hybrid hasn't tested any other charge. The valence-band top is the perfect cell's highest level, moved by r²SCAN's step from its k-point to the true top, and the gap of 1.6 eV is HSE06's by our DFT code.", "As the Fermi level rises through the gap, the defect's charge goes from +1 to 0, then −1. (+1/0) lies 1.39 eV above the valence-band top and 0.18 eV below the conduction-band bottom. (0/−1) lies 1.44 eV above the valence-band top and 0.13 eV below the conduction-band bottom.", "Counting from the valence-band top, the study from r²SCAN's energies, in the same gap, has (+1/0) at 1.34 eV; (0/−1) at 1.46 eV.", "At a charge of +1, it has 4 Se at 2.61 to 2.65 Å, where Cd had 4 Se at 2.64 to 2.68 Å. At a charge of 0, with one unpaired electron and 39% of the atoms' spin on one In, it has 4 Se at 2.76 to 2.79 Å, where Cd had 4 Se at 2.64 to 2.68 Å. At a charge of −1, it has 5 Se at 2.94 to 3.57 Å, where Cd had 4 Se at 2.64 to 2.68 Å, and lies 0.5 Å off the site, and one Se atom has moved 0.8 Å away from the defect's site.", "The charge 0 is stable by only 0.03 eV, which is within this method's error, so it may not be stable at all."]}, "run_times": {"this_property": ["Our DFT code, r²SCAN single point (16 atoms, 36 k-points): 22 s on 4 vCPUs (AMD EPYC).", "Our DFT code, HSE06 single point with band energies (16 atoms, 54 k-points, bands at 1 k-point): 3.5 min on 16 vCPUs (AMD EPYC).", "Our DFT code, r²SCAN single point with band energies (16 atoms, 54 k-points, bands at 4 k-points): 33 s on 4 vCPUs (AMD EPYC).", "Our DFT code, r²SCAN DFPT Γ-point phonons, permittivity and Born charges with their ground state (16 atoms, 120 k-points, further k-points of its own for the field's response): 5.0 min on 16 vCPUs (AMD EPYC).", "pydefect, finite-size charge corrections, 10 runs: 2 to 3 s each on 4 vCPUs, summing to 21 s.", "Its runs, timed or not, include those on the perfect crystal, and the semilocal search for the defect's structures."]}}